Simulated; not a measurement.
{"formula": "CsRbIn2I8", "space_group": "R-3", "property": "electric field gradients and quadrupole couplings", "method": {"name": "r²SCAN+rVV10", "program": "dft", "known_error": "In our tests on 74 crystals, 83 quadrupole couplings of various elements lay typically 10% from the measured ones, and within 25% four times in five, though small ones can be far off."}, "notes": ["The gradients are for atoms at rest. Vzz is the tensor's principal value of largest size. A coupling is the size of eQVzz/h, for the isotope's tabulated quadrupole moment Q (Stone, IAEA, INDC(NDS)-0833, 2021). A site's number counts its element's sites in the structure's order.", "Spin–orbit coupling is left out, which can move the gradients at and beside In and I. In our tests it moved some heavy elements' by next to nothing, and Bi's in Bi₂Se₃ by over half.", "The remaining notes are on the crystal's structure and ground state.", "The gap of a halide in r²SCAN+rVV10 is typically 25 to 35% too narrow, by our tests.", "With spin–orbit coupling a gap in r²SCAN+rVV10 is usually too narrow, so it needn't be nearer the real one than the gap without."], "structure": {"cell": {"a": 7.852, "c": 32.203}, "sites": [["Cs", "3a", 0, 0, 0], ["Rb", "3b", 0, 0, 0.5], ["In", "6c", 0, 0, 0.2577], ["I", "6c", 0, 0, 0.3421], ["I", "18f", 0.0223, 0.3962, 0.5629]], "relaxed_in": "r²SCAN+rVV10", "starting_structure": "a calculated one from the Alexandria database"}, "values": {"sites": {"Cs": {"Vzz_1e21_V_per_m2": -3.28, "asymmetry": 0.0, "isotope": "133Cs", "quadrupole_coupling_size_MHz": 0.272, "highest_NQR_line_MHz": 0.058}, "Rb": {"Vzz_1e21_V_per_m2": 0.065, "asymmetry": 0.0, "isotope": "87Rb", "quadrupole_coupling_size_MHz": 0.21, "highest_NQR_line_MHz": 0.105}, "In": {"Vzz_1e21_V_per_m2": -1.37, "asymmetry": 0.0, "isotope": "115In", "quadrupole_coupling_size_MHz": 25.6, "highest_NQR_line_MHz": 4.27}, "I1": {"Vzz_1e21_V_per_m2": 56.2, "asymmetry": 0.0, "Vzz_axis": "along c (towards a neighbouring In)", "isotope": "127I", "quadrupole_coupling_size_MHz": 935, "highest_NQR_line_MHz": 280}, "I2": {"Vzz_1e21_V_per_m2": 52.6, "asymmetry": 0.15, "Vzz_axis": "towards a neighbouring In", "isotope": "127I", "quadrupole_coupling_size_MHz": 875, "highest_NQR_line_MHz": 261}}}, "ground_state": {"method": "r²SCAN+rVV10", "program": "dft", "energy_above_hull_meV_per_atom": 18, "magnetic_order": "none"}, "notes_on_the_results": {"notes": ["By Löwdin's projections, I1's p orbital along the axis of Vzz holds 1.50 electrons, and the two across it 1.89 each on average; I2's p orbital along the axis of Vzz holds 1.52 electrons, and the two across it 1.90 each on average. These counts move charge from anions to cations, so they compare only between sites with like neighbours, and to about 0.03 electron. In our tests such counts followed large changes of a gradient, but not always those of about 10%."]}, "run_times": {"this_property": ["r²SCAN+rVV10 single point with electric field gradients (12 atoms, 81 k-points): 13 s on 16 vCPUs (Intel Xeon).", "r²SCAN+rVV10 single point (12 atoms, 81 k-points): 17 s on 16 vCPUs (Intel Xeon).", "Together these used 8.0 vCPU-minutes."]}}